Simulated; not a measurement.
{"formula": "Lu3Ni6Si2", "space_group": "Im-3m", "property": "shifts of the vibrations at Γ with pressure", "method": {"name": "harmonic modes at Γ, from force constants by perturbation theory in r²SCAN, in cells with 2% less and more volume, with the shape and atoms relaxed", "program": "The DFT code, with our own scripts for the modes and their slopes", "known_error": "In our only test on a metal, Sb, the slope was nearly twice the measured one, while in 14 insulators without moments, half of 62 measured slopes, all under 10 cm⁻¹ per GPa, were met within 0.4."}, "notes": ["A Grüneisen parameter is −d ln ν/d ln V, and a slope is that times the frequency over the bulk modulus, both at zero pressure and 0 K.", "In our tests, two codes' Grüneisen parameters differed by up to 0.15 for lines above 170 cm⁻¹, and mostly by up to 0.4 for those from 90 to 150, and none under 90 was compared. For a line near 90 cm⁻¹ that pressure softens fast, they were −5.9 and −4.4.", "In our tests on 20 non-magnetic metals in r²SCAN, 1.5 times the k-points along each axis changed the highest line's Grüneisen parameter by 3% or less in 18, and by 10 and 14% in the other two.", "The k-points can move a metal's low modes far: in our tests a denser mesh raised one by half in one metal, and made a large imaginary one real in another."], "caution": "Some of these results are doubtful; see the notes after them.", "structure": {"cell": {"a": 8.59}, "sites": [["Lu", "12e", 0.286, 0, 0], ["Ni", "24h", 0, 0.3306, 0.3306], ["Si", "8c", 0.25, 0.25, 0.25]], "relaxed_in": "r²SCAN", "starting_structure": "a calculated one from the Materials Project"}, "values": {"highest_mode_slope_cm-1_per_GPa": 4.6, "highest_mode_gruneisen_parameter": 1.72, "least_gruneisen_parameter_of_modes_from_50_cm-1": 0.8, "modes": [{"frequency_cm-1": 53, "symmetry": "A2g", "allowed_in": "neither Raman nor infrared", "gruneisen_parameter": 2.6, "slope_cm-1_per_GPa": 1.0, "kinetic_energy_and_motion": "Ni 100%"}, {"frequency_cm-1": 86, "symmetry": "Eg", "allowed_in": "Raman", "gruneisen_parameter": 0.8, "slope_cm-1_per_GPa": 0.5, "kinetic_energy_and_motion": "Lu 82%, Ni 18%"}, {"frequency_cm-1": 100, "symmetry": "T1g", "allowed_in": "neither Raman nor infrared", "gruneisen_parameter": 1.6, "slope_cm-1_per_GPa": 1.1, "kinetic_energy_and_motion": "Lu 98%"}, {"frequency_cm-1": 100, "symmetry": "T1u", "allowed_in": "infrared", "gruneisen_parameter": 1.6, "slope_cm-1_per_GPa": 1.2, "kinetic_energy_and_motion": "Ni 55%, Lu 44%"}, {"frequency_cm-1": 106, "symmetry": "T2u", "allowed_in": "neither Raman nor infrared", "gruneisen_parameter": 1.5, "slope_cm-1_per_GPa": 1.1, "kinetic_energy_and_motion": "Lu 89%"}, {"frequency_cm-1": 110, "symmetry": "T2g", "allowed_in": "Raman", "gruneisen_parameter": 1.6, "slope_cm-1_per_GPa": 1.3, "kinetic_energy_and_motion": "Lu 89%"}, {"frequency_cm-1": 112, "symmetry": "T1u", "allowed_in": "infrared", "gruneisen_parameter": 1.9, "slope_cm-1_per_GPa": 1.5, "kinetic_energy_and_motion": "Lu 59%, Ni 41%"}, {"frequency_cm-1": 119, "symmetry": "A1g", "allowed_in": "Raman", "gruneisen_parameter": 1.5, "slope_cm-1_per_GPa": 1.3, "kinetic_energy_and_motion": "Lu 88%"}, {"frequency_cm-1": 150, "symmetry": "T1u", "allowed_in": "infrared", "gruneisen_parameter": 1.3, "slope_cm-1_per_GPa": 1.4, "kinetic_energy_and_motion": "Ni 55%, Lu 31%"}, {"frequency_cm-1": 152, "symmetry": "T1g", "allowed_in": "neither Raman nor infrared", "gruneisen_parameter": 1.6, "slope_cm-1_per_GPa": 1.7, "kinetic_energy_and_motion": "Ni 100%"}, {"frequency_cm-1": 161, "symmetry": "T2u", "allowed_in": "neither Raman nor infrared", "gruneisen_parameter": 1.1, "slope_cm-1_per_GPa": 1.3, "kinetic_energy_and_motion": "Ni 90%"}, {"frequency_cm-1": 173, "symmetry": "Eg", "allowed_in": "Raman", "gruneisen_parameter": 1.68, "slope_cm-1_per_GPa": 2.1, "kinetic_energy_and_motion": "Ni 82%, Lu 18%"}, {"frequency_cm-1": 175, "symmetry": "T2g", "allowed_in": "Raman", "gruneisen_parameter": 1.12, "slope_cm-1_per_GPa": 1.4, "kinetic_energy_and_motion": "Ni 91%"}, {"frequency_cm-1": 177, "symmetry": "A2u", "allowed_in": "neither Raman nor infrared", "gruneisen_parameter": 1.56, "slope_cm-1_per_GPa": 2.0, "kinetic_energy_and_motion": "Ni 89%"}, {"frequency_cm-1": 178, "symmetry": "A1g", "allowed_in": "Raman", "gruneisen_parameter": 1.41, "slope_cm-1_per_GPa": 1.8, "kinetic_energy_and_motion": "Ni 88%"}, {"frequency_cm-1": 193, "symmetry": "Eu", "allowed_in": "neither Raman nor infrared", "gruneisen_parameter": 1.69, "slope_cm-1_per_GPa": 2.3, "kinetic_energy_and_motion": "Ni 72%, Si 28%"}, {"frequency_cm-1": 212, "symmetry": "T1u", "allowed_in": "infrared", "gruneisen_parameter": 1.61, "slope_cm-1_per_GPa": 2.5, "kinetic_energy_and_motion": "Ni 63%, Si 33%"}, {"frequency_cm-1": 217, "symmetry": "T1u", "allowed_in": "infrared", "gruneisen_parameter": 1.89, "slope_cm-1_per_GPa": 3.0, "kinetic_energy_and_motion": "Si 68%, Ni 28%"}, {"frequency_cm-1": 225, "symmetry": "A2u", "allowed_in": "neither Raman nor infrared", "gruneisen_parameter": 1.73, "slope_cm-1_per_GPa": 2.8, "kinetic_energy_and_motion": "Si 89%"}, {"frequency_cm-1": 237, "symmetry": "Eg", "allowed_in": "Raman", "gruneisen_parameter": 2.41, "slope_cm-1_per_GPa": 4.1, "kinetic_energy_and_motion": "Ni 100%"}, {"frequency_cm-1": 239, "symmetry": "T1g", "allowed_in": "neither Raman nor infrared", "gruneisen_parameter": 2.04, "slope_cm-1_per_GPa": 3.5, "kinetic_energy_and_motion": "Ni 98%"}, {"frequency_cm-1": 240, "symmetry": "T2u", "allowed_in": "neither Raman nor infrared", "gruneisen_parameter": 2.14, "slope_cm-1_per_GPa": 3.7, "kinetic_energy_and_motion": "Ni 99%"}, {"frequency_cm-1": 250, "symmetry": "T2g", "allowed_in": "Raman", "gruneisen_parameter": 1.94, "slope_cm-1_per_GPa": 3.5, "kinetic_energy_and_motion": "Ni 98%; stretches Ni–Si"}, {"frequency_cm-1": 365, "symmetry": "T2u", "allowed_in": "neither Raman nor infrared", "gruneisen_parameter": 1.56, "slope_cm-1_per_GPa": 4.1, "kinetic_energy_and_motion": "Si 95%; stretches Ni–Si"}, {"frequency_cm-1": 367, "symmetry": "T1u", "allowed_in": "infrared", "gruneisen_parameter": 1.7, "slope_cm-1_per_GPa": 4.5, "kinetic_energy_and_motion": "Si 78%, Ni 22%; stretches Ni–Si"}, {"frequency_cm-1": 373, "symmetry": "Eu", "allowed_in": "neither Raman nor infrared", "gruneisen_parameter": 1.72, "slope_cm-1_per_GPa": 4.6, "kinetic_energy_and_motion": "Si 72%, Ni 28%; stretches Ni–Si"}], "bulk_modulus_GPa": 139}, "ground_state": {"method": "r²SCAN", "program": "dft", "energy_above_hull_meV_per_atom": 0, "magnetic_order": "none"}, "notes_on_the_results": {"notes": ["If it's really a metal, free electrons largely hide the infrared lines.", "A separate calculation of its harmonic spectrum, by frozen waves, found no imaginary mode at its own wavevectors."]}, "run_times": {"this_property": ["r²SCAN relaxation in a fixed cell, 3 runs (22 atoms, 7×7×7 k-mesh): from 26 s (3 steps) to 42 s (4 steps) on 16 vCPUs (Intel Xeon), summing to 96 s.", "r²SCAN DFPT Γ-point phonons with their ground state, 3 runs (22 atoms, 7×7×7 k-mesh): 2.6 to 3.0 h each on 16 vCPUs (Intel Xeon), summing to 8.3 h.", "Together these used 134 vCPU-hours."]}}